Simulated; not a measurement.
{"formula": "Ba4Zr3TiO12", "space_group": "I4mm", "property": "orbital make-up of the electronic states", "method": {"name": "r²SCAN, with Löwdin's projections of the states", "program": "our DFT code", "known_error": "In our tests on 61 crystals, our DFT code and VASP agreed within 0.05 eV on a centre and 1 point on a share nine times in ten, but another choice of orbitals often changes a share by 10 to 60% of itself, and typically moves a centre by 0.1 eV, or by 0.3 for an early metal's d and 0.7 for a metal's p."}, "notes": ["Our DFT code projects the states on free atoms' orbitals, made orthogonal by Löwdin's method, and our own script averages over energy, so counts and shares are approximate.", "A shell's centre is the mean energy of the middle 80% of its filled states, over all its element's atoms, and its marks are the means around their 10% and 90% points. Its count includes its share of the bonds, so a formally empty shell has one too.", "What a shell has below the lowest energy that is counted, as in the 2s bands of N, O and F, is left out, so its count can be short.", "Energies are from the valence-band top, and states are counted down to −12 eV, or −17 for Ba 5p. A shell may have gaps between its marks, so its centre is a mean and needn't be a level. Weight in a distant band can pull a mark far out, and the centre too.", "The shares of the highest filled and the lowest empty state are means over any states that are degenerate with them. Those within 0.3 eV can differ, since a flatter band nearby can outweigh that state.", "The rest of the states lies in shells that aren't named, such as most elements' outer s, or in no orbital, as between the atoms. Most metals' empty p shells aren't projected on, so their neighbours' counts and shares take in part of that weight.", "The empty d shell of Ba is projected on for the shares, and not for the counts.", "The d shell of Ba is wide enough to take in part of the neighbours' states, so its weight in the filled states can be too high.", "These states are calculated without spin–orbit coupling, which would split Ba 5p.", "The remaining notes are on the crystal's structure and ground state.", "In a wide-gap oxide of Ti, V, Nb, Ta, Mo or W, the gap in r²SCAN is typically 0 to 15% below the measured edge of absorption, by our tests."], "structure": {"cell": {"a": 8.302, "c": 8.323}, "sites": [["Ba", "8c", 0.2495, 0.2495, 0], ["Zr", "2a", 0, 0, 0.2465], ["Zr", "4b", 0, 0.5, 0.2521], ["Ti", "2a", 0, 0, 0.7446], ["O", "2a", 0, 0, -0.0012], ["O", "2a", 0, 0, 0.5141], ["O", "4b", 0, 0.5, 0.0032], ["O", "8d", 0.2421, 0, 0.7533], ["O", "8d", 0.25, 0, 0.2558]], "relaxed_in": "r²SCAN", "starting_structure": "an ordered model of a disordered alloy, made by putting other elements into a structure from the Materials Project or the Crystallography Open Database and relaxing it with the learned potential PET-OMat"}, "values": {"filled_shells": {"Ba 5p": {"electrons_per_atom": 5.9, "centre_eV": -10.55, "lower_mark_eV": -10.8, "upper_mark_eV": -9.5}, "Zr 4d": {"electrons_per_atom": 1.9, "centre_eV": -2.89, "lower_mark_eV": -4.6, "upper_mark_eV": -1.7}, "Ti 3d": {"electrons_per_atom": 2.0, "centre_eV": -2.63, "lower_mark_eV": -3.5, "upper_mark_eV": -1.6}, "O 2p": {"electrons_per_atom": 5.1, "centre_eV": -1.8, "lower_mark_eV": -3.4, "upper_mark_eV": -0.5}}, "shares_within_0.3_eV_of_the_valence_band_top_percent": {"O 2p": 96, "Ba 5d": 2, "the rest": 1}, "shares_within_0.3_eV_of_the_conduction_band_bottom_percent": {"Ti 3d": 57, "Zr 4d": 32, "O 2p": 5, "Ba 5d": 5, "the rest": 1}, "shares_of_the_highest_filled_state_percent": {"O 2p": 98, "the rest": 1}, "shares_of_the_lowest_empty_state_percent": {"Ti 3d": 52, "Zr 4d": 38, "Ba 5d": 8, "O 2p": 2}}, "ground_state": {"method": "r²SCAN", "program": "our DFT code", "energy_above_hull_meV_per_atom": 10, "magnetic_order": "none"}, "notes_on_the_results": {"notes": ["The highest energy at which Ba 5p holds most of the states is −10.22 eV, and the next band begins 6.05 eV above that."]}, "run_times": {"this_property": ["Our DFT code, r²SCAN single point with density of states, 2 runs (20 atoms, 5×5×5 k-mesh, 10×10×10 k-mesh for the density of states): 28 to 41 s each on 16 vCPUs (AMD EPYC).", "Of these, the runs added for the analysis of the shells (methods run: r²SCAN) used 7.5 vCPU-minutes.", "Of these, the runs added for the analysis of the band edges (methods run: r²SCAN) used 11 vCPU-minutes.", "A calculation may also rest on runs that weren't added for it."]}}